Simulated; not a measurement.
{"formula": "LaZr2Fe9", "space_group": "R-3m", "property": "relaxed structure and formation energy", "method": {"name": "r²SCAN", "program": "dft", "known_error": "On magnetic metals in our tests, it missed measured formation enthalpies by 0.08 eV per atom and volumes by 2% on average. Its competing phases and elements may have used any of our builds. Put on one zero, their energies agreed within 0.13 meV per atom in nine of ten, but about one magnetic run in fifty ended in another state."}, "notes": ["A learned potential took the relaxation's first steps, and DFT finished it. No distortion of lower symmetry was looked for, except any that an order of spins or orbitals brings, so the crystal may be unstable against one.", "The hull is built from a list of measured and predicted phases of these elements, in the same method. Most of those were relaxed by a learned potential and then loosely by DFT, which in a few left the potential's cell as it was.", "In our tests the cohesive energies of 22 transition metals missed by 0.4 eV per atom on average, and a compound carries its elements' errors in proportion.", "The states at the Fermi level are averaged over about 0.1 eV.", "A label such as Fe1 counts that element's sites, in the structure's order.", "Our list of phases has no other structure of this formula, so none was compared.", "r²SCAN puts the magnetic metals Cr, Fe and Co too low in energy beside many of their compounds, so one that has been made can seem unstable, most of all where that element is among its competing phases. In our tests, the formation energies of CoSb, Co₂P, Zr₂Co, HfCo₂, FeGe, FeSi and Cr₃Si lay about 0.1 to 0.2 eV per atom above measured ones, but those of Pt's alloys with Cr or Fe (CrPt₃, FePt, FePt₃ and Fe₃Pt) lay about as far below.", "r²SCAN can give a metal moments that are too large, or that the real one lacks, and can choose the wrong order."], "structure": {"cell": {"a": 5.078, "c": 24.382}, "sites": [["La", "3a", 0, 0, 0], ["Zr", "6c", 0, 0, 0.1431], ["Fe", "3b", 0, 0, 0.5], ["Fe", "6c", 0, 0, 0.3328], ["Fe", "18h", 0.1662, 0.8338, 0.2479]], "relaxed_in": "r²SCAN", "before_relaxation": {"source": "a guess, made by putting other elements into a known structure and scaling its cell", "space_group": "R-3m", "cell": {"a": 5.039, "c": 24.099}, "sites": [["La", "3a", 0, 0, 0], ["Zr", "6c", 0, 0, 0.1429], ["Fe", "3b", 0, 0, 0.5], ["Fe", "6c", 0, 0, 0.333], ["Fe", "18h", 0.1652, 0.8348, 0.2483]]}}, "values": {"formation_energy_eV_per_atom": -0.048, "energy_above_hull_meV_per_atom": 63, "cohesive_energy_eV_per_atom": 4.82, "band_gap_eV": 0.0, "states_at_fermi_level_per_eV_per_atom": 0.56, "unenhanced_sommerfeld_coefficient_mJ_per_K2_per_mol_of_atoms": 1.32, "density_g_per_cm3": 7.54, "volume_Å3_per_atom": 15.13, "magnetic_order": "ferrimagnetic", "kind_of_order_is_decided_in_this_method": true, "net_moment_μB_per_formula_unit": 18.42, "dimensions_of_bonding": 3, "is_polar": false, "nearest_neighbours_Å": {"Fe–Fe": 2.47, "Zr–Fe": 2.9, "La–Fe": 2.93}, "neighbours": {"La": "18 Fe (6 at 2.93 and 12 at 3.28 Å) and 2 Zr at 3.49 Å", "Zr": "12 Fe (6 at 2.90, 3 at 2.94 and 3 at 2.99 Å), 3 Zr at 3.15 Å and 1 La at 3.49 Å", "Fe1": "6 Fe at 2.47 Å and 6 Zr at 2.99 Å [icosahedron]", "Fe2": "9 Fe (3 at 2.53, 3 at 2.56 and 3 at 2.93 Å) and 3 La at 2.93 Å", "Fe3": "7 Fe at 2.47 to 2.56 Å, 3 Zr (2 at 2.90 and 1 at 2.94 Å) and 2 La at 3.28 Å [icosahedron]"}, "lowest_mixture_of_other_formulas": [{"formula": "ZrFe5", "space_group": "F-43m", "share_of_atoms": 0.833, "formation_energy_eV_per_atom": -0.113, "structure_is_by_analogy": true}, {"formula": "ZrFe2", "space_group": "Fd-3m", "share_of_atoms": 0.083, "formation_energy_eV_per_atom": -0.199, "structure_is_from": "the Materials Project"}, {"formula": "La", "share_of_atoms": 0.083}], "energy_above_that_mixture_meV_per_atom": 63}, "notes_on_the_results": {"notes": ["The formation energy is relative to double hcp La, ω-Zr (lower in r²SCAN than its usual form) and ferromagnetic bcc Fe."]}, "run_times": {"relaxation_and_ground_state": ["The learned potential PET-OMat, first guess at the structure, which DFT may not use (12 atoms): 9 s on 4 vCPUs (AMD EPYC).", "r²SCAN single point, 3 runs (12 atoms, spin-polarised): from 25 s (64 k-points) to 49 s (256 k-points, light settings) on 4 vCPUs (AMD EPYC), summing to 1.9 min.", "r²SCAN relaxation, 4 runs (spin-polarised): from 15 s (12 atoms, 242 k-points, 8 steps) to 45 s (24 atoms, 121 k-points, 6 steps) on 16 vCPUs, summing to 1.7 min.", "r²SCAN single point, 11 runs (12 atoms, 256 k-points, light settings): from 11 s to 29 s (spin-polarised) on 4 vCPUs (AMD EPYC), summing to 4.4 min.", "r²SCAN single point, 11 runs (spin-polarised): from 12 s (12 atoms, 500 k-points) to 48 s (12 atoms, 256 k-points, light settings) on 16 vCPUs (AMD EPYC), summing to 4.3 min.", "r²SCAN single point with band energies (12 atoms, 500 k-points, bands at 150 k-points, spin-polarised): 26 s on 16 vCPUs (AMD EPYC).", "Together these used 2.1 vCPU-hours."]}}